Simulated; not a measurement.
{"formula": "TmPtSb", "space_group": "F-43m", "property": "effective masses", "method": {"name": "r²SCAN without spin–orbit coupling or phonons, as the bare bands' conductivity masses, averaged over each edge's carriers at 300 K", "program": "Our DFT code and BoltzTraP2 26.3.1", "known_error": "We have no test with 4f electrons in the core, and in our tests on two lead chalcogenides, of whose gaps spin–orbit coupling takes much, masses without it were about four times the measured ones or more."}, "notes": ["The distance to the next band is the least at one k-point, among the states within 0.1 eV of the edge.", "A density-of-states mass gives the effective density of states at 300 K, and can lie under the conductivity mass where a band isn't parabolic.", "Real 4f levels, which are left out, can lie within the gap, and then take the place of a band edge.", "Spin–orbit coupling splits a degenerate valence top, and in our tests on nine cubic crystals made the holes' density-of-states mass 1.8 times lighter.", "The remaining notes are on the crystal's structure and ground state.", "Tm is calculated as trivalent, with its 4f electrons held in the core, so their moment and levels are left out. Its PAW file is pslibrary's, regenerated with an added f projector that was set by agreement with VASP.", "The ground state's band edges weren't searched for again with spin–orbit coupling, so its gap with that may be too wide. The ground state's two gaps alone don't show whether spin–orbit coupling has inverted the bands.", "With spin–orbit coupling a gap in r²SCAN is usually too narrow, unless the bands are inverted, so it needn't be nearer the real one than the gap without.", "The ground state's values with spin–orbit coupling are our DFT code's without it, plus the changes that VASP finds in r²SCAN, since our DFT code can't add it with our PAW files that hold 4f electrons in the core."], "caution": "Some of these results are doubtful; see the notes after them.", "values": {"electron_mass_mₑ": 0.055, "electron_density_of_states_mass_mₑ": 0.045, "effective_density_of_conduction_states_at_300_K_per_cm3": 2.4e+17, "conduction_bottom_at": "Γ", "distance_to_the_next_conduction_band_eV": 1.29, "hole_mass_mₑ": 0.22, "hole_density_of_states_mass_mₑ": 0.75, "effective_density_of_valence_states_at_300_K_per_cm3": 1.6e+19, "valence_top_at": "Γ", "distance_to_the_next_valence_band_eV": 0.0}, "structure": {"cell": {"a": 6.511}, "sites": [["Tm", "4a", 0, 0, 0], ["Pt", "4c", 0.25, 0.25, 0.25], ["Sb", "4b", 0.5, 0.5, 0.5]], "relaxed_in": "r²SCAN", "starting_structure": "a calculated one from the Materials Project"}, "ground_state": {"method": "r²SCAN", "program": "our DFT code", "energy_above_hull_meV_per_atom": 0, "magnetic_order_without_4f_moments": "none"}, "notes_on_the_results": {"notes": ["Spin–orbit coupling, which is left out, takes much of r²SCAN's gap, so the real masses may be far from these, and even several times lighter.", "Three bands meet at the valence top.", "Spin–orbit coupling, which is left out, may take much of so narrow a gap or invert it, which would make these masses false.", "The remaining notes are on the crystal's structure and ground state.", "Without spin–orbit coupling, a narrow gap in r²SCAN of a compound of Sb, Te, Hg or Tl can be too wide as well as too narrow."]}, "run_times": {"this_property": ["Our DFT code, r²SCAN single point with band energies, 6 runs (3 atoms, 7×7×7 k-mesh): from 5 s (bands at 86 k-points) to 7 s (bands at 320 k-points) on 4 vCPUs, summing to 39 s.", "BoltzTraP2, band interpolation and Boltzmann transport (3 atoms, 4 bands, 310 irreducible k-points): 24 s on 4 vCPUs (AMD EPYC).", "Together these used 4.2 vCPU-minutes."]}}